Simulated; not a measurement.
{"formula": "AgScS2", "space_group": "P-3m1", "property": "electric field gradients and quadrupole couplings", "method": {"name": "r²SCAN", "program": "dft", "known_error": "In our tests on 74 crystals, 83 quadrupole couplings of various elements lay typically 10% from the measured ones, and within 25% four times in five, though small ones can be far off."}, "notes": ["The gradients are for atoms at rest. Vzz is the tensor's principal value of largest size. A coupling is the size of eQVzz/h, for the isotope's tabulated quadrupole moment Q (Stone, IAEA, INDC(NDS)-0833, 2021).", "The remaining notes are on the crystal's structure and ground state.", "r²SCAN puts Cu's and Ag's filled d levels too high, so such a compound's gap is typically 0.6 to 1.1 eV too narrow, and can close."], "structure": {"cell": {"a": 3.718, "c": 6.434}, "sites": [["Ag", "1a", 0, 0, 0], ["Sc", "1b", 0, 0, 0.5], ["S", "2d", "1/3", "2/3", 0.2739]], "relaxed_in": "r²SCAN", "starting_structure": "a calculated one from the Open Quantum Materials Database"}, "values": {"sites": {"Ag": {"Vzz_1e21_V_per_m2": -0.94, "asymmetry": 0.0}, "Sc": {"Vzz_1e21_V_per_m2": -0.013, "asymmetry": 0.0, "Vzz_axis": "along c", "isotope": "45Sc", "quadrupole_coupling_size_MHz": 0.068, "highest_NQR_line_MHz": 0.015}, "S": {"Vzz_1e21_V_per_m2": 1.18, "asymmetry": 0.0, "isotope": "33S", "quadrupole_coupling_size_MHz": 1.99, "highest_NQR_line_MHz": 0.994}}}, "ground_state": {"method": "r²SCAN", "program": "dft", "energy_above_hull_meV_per_atom": 0, "magnetic_order": "none"}, "run_times": {"this_property": ["r²SCAN single point with electric field gradients (4 atoms, 576 k-points): 4 s on 4 vCPUs (AMD EPYC)."]}}